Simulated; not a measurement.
{"formula": "TaOI2", "space_group": "C2/m", "property": "point defect", "of": {"defect": "S on O's site"}, "method": {"name": "r²SCAN+rVV10 supercell at one k-point, searched from several starting structures in PBEsol, corrected for its size, and set against HSE06's band edges", "program": "VASP 6.6.1, with our DFT code for the band edges and the permittivity, and pydefect 0.10.1 for the correction", "known_error": "This sort of defect wasn't checked systematically, but donors' levels deeper than 0.1 eV were 0.4 eV from measured ones on average, and anion vacancies' 0.6 eV; formation energies were 0.5 eV off for Schottky and Frenkel pairs, nearly all in halides, and a like calculation of neutral oxygen vacancies was 0.8 eV off."}, "notes": ["Charges from +2 to −2 were calculated, in a supercell of 48 atoms whose images lie 10.9 Å apart. There, at one mean-value k-point, away from Γ, VASP relaxed 16 defect structures with PBEsol, and then, with r²SCAN+rVV10, the best at each charge that the defect held. A relaxation stops, often at its first step in the second functional, once it is predicted to gain under 4 meV more in the first or 8 meV in the second, and that gain is counted. One that runs out of steps may have up to 50 meV left. The size correction (after Kumagai and Oba) uses a static permittivity of 6 to 43 by axis.", "The remaining notes are on the crystal's structure and ground state.", "The gap of a halide in r²SCAN+rVV10 is typically 25 to 35% too narrow, by our tests."], "caution": "Some of these results are doubtful; see the notes after them.", "values": {"host_band_gap_eV": 1.68, "stable_charges": [0, -1], "transition_levels": [{"charges": "0/-1", "above_valence_band_eV": 1.59, "below_conduction_band_eV": 0.09}], "formation_energy_with_fermi_level_at_valence_band_top_eV": {"0": 2.22, "-1": 3.81, "-2": 5.99}, "formation_energy_with_fermi_level_in_mid_gap_eV": 2.22, "growth_for_these_energies": {"chemical_potentials_from_elements_at_0_K_eV": {"S": -1.9, "O": -4.29}, "in_equilibrium_with": ["solid Ta₃I₇ from the Materials Project", "solid Ta₂O₅ (structure by analogy)", "solid Ta₂S₃ (structure by analogy)"]}, "unpaired_electrons": {"0": 0, "-1": 1}}, "structure": {"cell": {"a": 15.443, "b": 3.864, "c": 7.461, "beta": 105.29}, "sites": [["Ta", "4i", 0.0004, 0, 0.2945], ["O", "4i", 0.5007, 0, 0.2874], ["I", "4i", 0.1263, 0, 0.0679], ["I", "4i", 0.1547, 0, 0.5863]], "relaxed_in": "r²SCAN+rVV10", "starting_structure": "a measured one from the Crystallography Open Database"}, "ground_state": {"method": "r²SCAN+rVV10", "program": "our DFT code", "energy_above_hull_meV_per_atom": 0, "magnetic_order": "none"}, "notes_on_the_results": {"notes": ["Aligned by the mean electrostatic potential, HSE06's valence-band top lies 0.36 eV below r²SCAN+rVV10's, and its conduction-band bottom 0.20 eV above r²SCAN+rVV10's, whose gap is 1.12 eV with the supercell's settings. These values leave out spin–orbit coupling, which narrows the ground state's gap by 0.04 eV. Unless it is said below, a deep level stays put while those edges move, so its depth changes by that edge's shift.", "At a charge of 0, it has 2 Ta at 2.22 Å, where O had 2 Ta at 1.93 Å, and lies 0.5 Å off the site. At a charge of −1, with one unpaired electron and 53% of the atoms' spin on three Ta, it has 2 Ta at 2.21 Å, where O had 2 Ta at 1.93 Å, and lies 0.5 Å off the site. At a charge of +1 the defect has the localised hole. It is shared by two Ta that were already bonded, and hold 38% of its orbital each. Their bond lengthens from 3.06 to 3.36 Å. The first Ta's 2 bonds to O, of 1.94 Å, shorten by 0.01 Å, and its 4 bonds to I, of 2.75 to 2.94 Å, change by between −0.10 and +0.08 Å.", "By these energies the crystal can't form from I₂ and O₂ at 1000 K and 1 bar (−1.06 eV for I and −1.10 eV for O), so the growth that needs the least of those gases is taken, whether or not it is the best.", "The following capture's numbers are only for information, and aren't settled, since the energy of one of its two charges isn't. At a charge of +1 the defect can capture an electron from the conduction-band bottom, which frees 1.33 eV. The atoms then move, by 4.0 amu^½ Å in mass-weighted distance, and give 0.47 eV to phonons, so the emission peaks at 0.86 eV. Of that relaxation, 0.16 eV is the correction for the cell's size, mostly for the ions' polarisation beyond it. The motion and its forces are only those within the cell. By the forces that set off that motion, the phonons' mean energy is 36 meV, and so the Huang–Rhys factor is 13. That makes the band 0.31 eV wide at half its height in the cold, and 0.39 eV at 300 K. The two states' parabolas cross 0.40 eV up, which is the classical barrier to capture without light. Any error in HSE06's gap passes into these energies.", "A hole traps itself beside it by 0.35 eV, and in the perfect crystal by 0.29 eV, so the defect hardly binds it, and the energy and levels at a charge of +1 aren't counted.", "These numbers aren't settled, and are only for information. With the Fermi level at the valence-band top, the formation energy came out at 2.98 eV at a charge of +2 and 1.88 eV at +1. A localised carrier's energy is from an orbital of the distorted cell without it, and moves with its band edge from r²SCAN to HSE06. Counted from the valence-band top, the runs put the level (+1/0) at 0.35 eV.", "At a charge of −2, where it isn't stable, the last carriers may be the band's own, which only so small a cell holds near the defect. The level (0/−1) lies inside r²SCAN's own conduction band, and would leave the gap if it moved with that edge to HSE06's. The level (0/−1) lies so near the conduction-band bottom that the charge −1 may not be stable. An electron that might trap itself beside it wasn't sought. Only the nearest neighbours are listed, so longer bonds may be left out."]}, "run_times": {"this_property": ["Our DFT code, r²SCAN single point (8 atoms, 48 k-points): 9 s on 4 vCPUs (Intel Xeon Platinum 8375C).", "Our DFT code, r²SCAN single point (8 atoms, 200 k-points): 3 s on one H100 GPU.", "Our DFT code, r²SCAN single point with band energies, 4 runs (8 atoms): from 5 s (48 k-points, bands at 10 k-points) to 16 s (48 k-points, bands at 109 k-points) on 4 vCPUs, summing to 38 s.", "Our DFT code, HSE06 single point with band energies (8 atoms, 80 k-points, bands at 4 k-points): 2.5 min on 16 vCPUs (AMD EPYC).", "Our DFT code, r²SCAN DFPT Γ-point phonons, permittivity and Born charges with their ground state (8 atoms, 120 k-points, further k-points of its own for the field's response): 5 s on one H100 GPU.", "pydefect, finite-size charge corrections, 30 runs: 2 to 5 s each on 4 vCPUs (Intel Xeon), summing to 73 s.", "Its runs, timed or not, include those on the perfect crystal, and any on an element, but not those behind its hull of competing phases."]}}